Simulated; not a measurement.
{"formula": "AcMgZn2In", "space_group": "I-4m2", "property": "relaxed structure and formation energy", "method": {"name": "r²SCAN", "program": "dft", "known_error": "On alloys and other crystals with few anions or none in our tests, it missed measured formation enthalpies by 0.05 eV per atom and volumes by 1.5% on average."}, "notes": ["A learned potential took the relaxation's first steps, and DFT finished it. No distortion of lower symmetry was looked for, except any that an order of spins or orbitals brings, so the crystal may be unstable against one.", "The values with spin–orbit coupling rest on a further run, with no atom moved. All the others leave it out.", "The hull is built from a list of measured and predicted phases of these elements, in the same method. Most of those were relaxed by a learned potential and then loosely by DFT, which in a few left the potential's cell as it was.", "The states at the Fermi level are averaged over about 0.1 eV.", "Our list of phases has no other structure of this formula, so none was compared.", "Actinium has no stable isotope, so this crystal is radioactive."], "values": {"formation_energy_eV_per_atom": -0.414, "energy_above_hull_meV_per_atom": 0, "cohesive_energy_eV_per_atom": 2.53, "band_gap_eV": 0.0, "states_at_fermi_level_per_eV_per_atom": 0.48, "unenhanced_sommerfeld_coefficient_mJ_per_K2_per_mol_of_atoms": 1.13, "density_g_per_cm3": 6.95, "volume_Å3_per_atom": 23.75, "magnetic_order": "none", "formation_energy_with_spin_orbit_eV_per_atom": -0.417, "band_gap_with_spin_orbit_eV": 0.0, "states_at_fermi_level_with_spin_orbit_per_eV_per_atom": 0.48, "dimensions_of_bonding": 3, "is_polar": false, "nearest_neighbours_Å": {"Zn–Zn": 2.51, "Mg–Zn": 2.8, "Zn–In": 2.8, "Ac–Zn": 3.43}, "neighbours": {"Ac": "8 Zn at 3.43 Å, 4 Mg at 3.68 Å and 4 In at 3.68 Å", "Mg": "4 Zn at 2.80 Å, 4 In at 3.19 Å and 4 Ac at 3.68 Å [distorted cuboctahedron]", "Zn": "1 Zn at 2.51 Å, 2 Mg at 2.80 Å, 2 In at 2.80 Å and 4 Ac at 3.43 Å", "In": "4 Zn at 2.80 Å, 4 Mg at 3.19 Å and 4 Ac at 3.68 Å [distorted cuboctahedron]"}, "lowest_mixture_of_other_formulas": [{"formula": "AcMgZn4", "space_group": "P6/mmm", "share_of_atoms": 0.48, "formation_energy_eV_per_atom": -0.303, "structure_is_by_analogy": true}, {"formula": "Ac3Mg4In4", "space_group": "Immm", "share_of_atoms": 0.22, "formation_energy_eV_per_atom": -0.499, "structure_is_from": "Alexandria"}, {"formula": "AcZn2In2", "space_group": "I4/mmm", "share_of_atoms": 0.2, "formation_energy_eV_per_atom": -0.499, "structure_is_from": "OQMD"}, {"formula": "AcMg2In2", "space_group": "I4/mmm", "share_of_atoms": 0.1, "formation_energy_eV_per_atom": -0.466, "structure_is_by_analogy": true}], "energy_above_that_mixture_meV_per_atom": -13}, "structure": {"cell": {"a": 4.517, "c": 11.639}, "sites": [["Ac", "2a", 0, 0, 0], ["Mg", "2c", 0, 0.5, 0.25], ["Zn", "4e", 0, 0, 0.3922], ["In", "2d", 0, 0.5, 0.75]], "relaxed_in": "r²SCAN", "before_relaxation": {"source": "a calculated one from the Alexandria database", "space_group": "I-4m2", "cell": {"a": 4.537, "c": 11.716}, "sites": [["Ac", "2a", 0, 0, 0], ["Mg", "2c", 0, 0.5, 0.25], ["Zn", "4e", 0, 0, 0.3923], ["In", "2d", 0, 0.5, 0.75]]}}, "notes_on_the_results": {"notes": ["The formation energy is relative to fcc Ac, hcp Mg, hcp Zn and tetragonal In.", "The relaxed crystal is itself among the listed phases, one from Alexandria.", "No lower state came from starting with parallel or opposed spins. The first, coarse run had moments, which died in the relaxation."]}, "run_times": {"relaxation_and_ground_state": ["The learned potential PET-MAD, first guess at the structure, which DFT may not use (5 atoms): 15 s on 4 vCPUs (AMD EPYC).", "r²SCAN single point, 9 runs: from 9 s (5 atoms, 256 k-points, light settings) to 84 s (10 atoms, 128 k-points, spin-polarised, light settings) on 4 vCPUs (Intel Xeon), summing to 5.5 min.", "r²SCAN single point (10 atoms, 144 k-points, spin-polarised, light settings): 38 s on 16 vCPUs (Intel Xeon).", "r²SCAN relaxation, 2 runs (5 atoms, 400 k-points, spin-polarised, 5 steps): 49 to 88 s each on 16 vCPUs (Intel Xeon).", "r²SCAN single point with band energies (5 atoms, 400 k-points, bands at 172 k-points): 36 s on 4 vCPUs (Intel Xeon).", "r²SCAN single point with density of states (5 atoms, 147 k-points, 1,176-point k-mesh for the density of states): 24 s on 4 vCPUs (Intel Xeon).", "r²SCAN+SOC single point with density of states (5 atoms, 147 k-points, 1,176-point k-mesh for the density of states): 44 s on 16 vCPUs (Intel Xeon).", "Together these used 85 vCPU-minutes."]}}